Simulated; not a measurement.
{"fragment": "SiH3Cl", "formula": "SiH3Cl", "covered_by": "CO*, 4 in the cell, or 3.6 a nm²", "face": "CoSi₂(111)", "about": "Part of a network of reactions for the thermal atomic layer deposition of CoSi2 on itself. The slab was cut from the crystal at rev-vdW-DF2's lattice (a = 5.349 Å), and is 10.7 Å thick, with its lowest 50% of atoms held and Si outermost. In rev-vdW-DF2 it had the lowest surface energy of 18 endings of 9 low-index faces that aren't polar, each in its smallest cell, at chemical potentials midway between those of the film's equilibria with its two neighbouring solids. In rev-vdW-DF2's tests of this slab with Cl, CO and an adatom, a finer k-mesh than the energies' moved an energy of adsorption by up to 0.02 eV (1.6%), a wider cell (where the site was the same) by 0.01 eV (1.2%), and more held layers by 0.09 eV (7.5%), where the percentages are of those energies' mean size.", "method": "Plane-wave PAW DFT in our DFT code. rev-vdW-DF2 made the structures and vibrations, from starts that learned potentials proposed, and r²SCAN+rVV10, optB88-vdW and RPBE are single points on those structures. optB88-vdW is close kin to rev-vdW-DF2, so their agreement shows little. RPBE has no dispersion, so it binds large fragments too weakly, to the slab and to each other. A star marks what is adsorbed. Energies are electronic, with no zero-point energy unless they say so. PET-MAD ran with D3 dispersion. The slab is Co36Si72, with its lowest 54 atoms held, in a cell of 1.12 nm² by 30 Å, with a dipole correction. Its k-mesh is 2×2 shifted for structures and 3×3 shifted for energies, which are extrapolated from a Gaussian smearing of 0.2 eV. Each energy had a search for lower electronic states. rev-vdW-DF2's also tested for a magnet, and the other methods have spin only where it found one. In a bond or a structure the slab's atoms are marked (s) and the layer's (l), and z is from the slab's highest atom under the layer alone. Atoms count as bonded within 1.22 times the sum of their covalent radii plus 0.1 Å, and hollows of different stacking aren't told apart. Wavenumbers are with the slab held still, so by the reduced mass the stretch of a bond to one of its atoms is too low, by up to about half where that atom is much the lighter. The layer is held still too, so the stretch of a heavy atom's bond to one of its light atoms can be several times too low. The layer's copies are spectators, and whatever the equation names is added to them. Every structure has that same count, which stay whole on the slab but are arranged anew, and its energy is taken against the layer alone, as its own search arranged it, which needn't be the lowest way. What is added can squeeze the spectators into the rest of a small cell, which can cost more than on a wide face at this coverage. Only a metal atom that is added, bare or in a complex, may bond to spectators, and not if one of its ligands is their like. Any other bond to one counts as another species, and so as another step. Whether such a layer would form, or last at a process's temperature, isn't tested here.", "the_layer_alone_in_rev-vdW-DF2": {"copies_by_their_bonds": {"C to 1 Co": 4}}, "known_errors": ["Against 9 binding energies of H, O and small molecules on Ru, Rh and Ir, derived from measurements, the mean absolute error was 0.33 eV (29% of the mean size) in rev-vdW-DF2, 0.49 (43%) in r²SCAN+rVV10, 0.33 (29%) in optB88-vdW and 0.29 (25%) in RPBE. In rev-vdW-DF2, all of them were too strong. RPBE's error is mostly that of NH₃ and two alkanes, which it binds too weakly or not at all. In rev-vdW-DF2, 7 differences between them of over 0.2 eV (0.61 on average) were 25% off, and 100% had the right sign. So rev-vdW-DF2 missed our pass mark (0.2 eV and 25%, with differences under 50% off and 85% right in sign). Trends between faces are barely tested. No measured case had a halogen, a precursor or a large ligand, or was on Mo or a compound.", "That check is of clean faces. Among spectators only two values were checked, water's binding among O on Ru and CO's barrier to burning among O on Rh (with 0.44 of a layer, against the measured 0.5), and the mean absolute error was 0.18 eV (20% of the mean size) in rev-vdW-DF2, 0.33 (37%) in r²SCAN+rVV10, 0.18 (21%) in optB88-vdW and 0.27 (30%) in RPBE. These are too few for a pass.", "A lower arrangement may exist. A fragment that is no step's reactant has seldom had such a start.", "Of 161 random states and tops on covered faces, a search twice as long from another seed found one lower by over 0.1 eV for 29 (18%), by 1.12 eV at most, and only a higher one for 25. It found one for 1 of the 2 that had none.", "In 14 random cases with no spin in the narrower cells, VASP's r²SCAN+rVV10 gave the saddles' heights over their two ends within 0.008 eV of this program's on average (1.0% of their mean size), and 0.04 eV at worst."], "search": "The learned potential PET-MAD relaxed 56 starts, and then 32 changes to the lowest. The starts brought the free molecule down onto the layer or into a hole in it, or took its poses from the clean face, so a lower form may lie behind a barrier. Another learned potential relaxed the lowest again. DFT relaxed 4 of the proposed structures.", "reaction": "SiH3Cl(g) → SiH3Cl*", "its_energy_eV": {"covered": {"rev-vdW-DF2": -0.39, "r²SCAN+rVV10": -0.39, "optB88-vdW": -0.49, "RPBE": 0.19, "range": "0.68 eV, 186% of their mean size (0.10 eV without RPBE)", "signs": "differ, but only by RPBE's"}, "clean": {"rev-vdW-DF2": -0.29, "r²SCAN+rVV10": -0.29, "optB88-vdW": -0.36, "RPBE": 0.14}}, "rise_from_the_clean_face_eV": {"rev-vdW-DF2": -0.1, "r²SCAN+rVV10": -0.09, "optB88-vdW": -0.13, "RPBE": 0.05, "range": "0.18 eV, of values near zero (0.04 eV without RPBE)", "signs": "differ, but only by RPBE's"}, "in_rev-vdW-DF2": {"bonded": "no bond to the slab", "bonded_on_the_clean_face": "no bond to the slab", "bonds_to_the_slab_Å": "none, and the nearest contact is 3.12 Å", "own_bonds_Å": {"Si1–H2": 1.49, "Si1–H3": 1.49, "Si1–H4": 1.49, "Si1–Cl5": 2.08}, "bader_charge_e": 0.0, "bader_charges_e": {"Si1": 2.68, "H2": -0.65, "H3": -0.65, "H4": -0.64, "Cl5": -0.75}, "work_function_eV": {"the_layer_alone": 5.38, "with_it": 5.11}, "wavenumbers_cm-1": "31 39 50 62 80 157 503 627 639 896 905 915 2162 2176 2201", "to_the_nearest_spectators_Å": ["Cl5–O(l) 3.46", "Cl5–O(l) 3.50", "Si1–O(l) 3.71"], "structure_Å": "Si1 0.00 0.00 3.57; H2 0.57 1.24 2.99; H3 0.60 -1.20 2.93; H4 0.16 -0.03 5.05; Cl5 -2.04 -0.02 3.17; O(l) -2.13 -3.43 2.62; O(l) -2.00 3.43 2.61; O(l) 3.59 -0.07 2.62"}, "run_times": ["a search for a fragment's layers with the learned potential PET-MAD (144 atoms): 5,457 s on 16 vCPUs (AMD EPYC).", "anneals by molecular dynamics, and relaxations with a learned potential, and not DFT (116 atoms): 148 s on one shared H100.", "relaxations with a learned potential, and not DFT, 2 runs (116 to 121 atoms): 1 to 2 s each on one shared H100.", "rev-vdW-DF2 relaxation of a slab in our DFT code, 7 runs (116 to 121 atoms): 108 to 491 s each on 16 vCPUs (AMD EPYC, Intel Xeon).", "rev-vdW-DF2 single point on a slab in our DFT code, with a search for lower electronic states, 4 runs (116 to 121 atoms): 44 to 869 s each on 16 vCPUs (AMD EPYC, Intel Xeon).", "a search for a fragment's poses with the learned potential PET-MAD (113 atoms): 279 s on 16 vCPUs (AMD EPYC).", "a search for a fragment's poses among spectators with the learned potential PET-MAD (121 atoms): 413 s on 16 vCPUs (AMD EPYC).", "r²SCAN+rVV10 single point on a slab in our DFT code, with a search for lower electronic states, 2 runs (116 to 121 atoms): 266 to 807 s each on 16 vCPUs (AMD EPYC, Intel Xeon).", "optB88-vdW single point on a slab in our DFT code, with a search for lower electronic states, 2 runs (116 to 121 atoms): 145 to 160 s each on 16 vCPUs (AMD EPYC, Intel Xeon).", "RPBE single point on a slab in our DFT code, with a search for lower electronic states, 2 runs (116 to 121 atoms): 39 to 79 s each on 16 vCPUs (AMD EPYC).", "rev-vdW-DF2 force constants of an adsorbate by finite differences in our DFT code (121 atoms): 1,016 s on 16 vCPUs (Intel Xeon)."]}